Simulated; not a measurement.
{"formula": "NaP2", "space_group": "C2/m", "property": "lattice thermal conductivity", "of": {"temperature_K": 600}, "method": {"name": "the phonons' Boltzmann equation with three-phonon, four-phonon and isotope scattering, and wave-like tunnelling between branches, on forces from r²SCAN", "program": "The DFT code, phono3py 4.13 and FourPhonon 1.3, with our own scripts for the force constants", "known_error": "In our test of r²SCAN near 300 K on 7 crystals with such strongly damped phonons, it was typically a factor of 1.4 from the measured value, and mostly too low."}, "notes": ["The conductivity is a mean over directions, for the perfect lattice as it is at 0 K, whether or not that survives to this temperature.", "The force constants were fitted to the forces in 244 randomly displaced supercells, with Born charges found by perturbation theory with r²SCAN.", "The strongest bonds set the cubic forces' share, which says little of a loosely held atom.", "The carriers' medians are weighted by the heat that each mode carries, and that of the free path needn't be the product of the other two. These medians follow whichever modes still carry the heat, so more scattering can raise them.", "The carriers' speed along a direction is only its part that way, and the figures that name no direction are of the mean.", "Branches are counted from the lowest at each wavevector.", "The phonons' mesh has 2,090 wavevectors, and a listed mode's share of the heat is that of all its equivalent wavevectors together. The modes nearest Γ also stand for the longer waves that the mesh misses, so their shares, and those of the lowest frequencies, depend on the mesh. The four-phonon rates are sampled at random, so the lifetime and share of a mode that is scattered mostly that way can be far off.", "Tunnelling between branches is in the conductivity, and is left out of the shares of the heat and of the medians.", "An element's sites are numbered in the order in which the structure lists them.", "Wavevectors q are in the reciprocal axes of the conventional cell."], "caution": "Some of these results are doubtful; see the notes after them.", "values": {"conductivity_W_per_m_K": 1.5, "conductivity_by_axis_W_per_m_K": {"a": 0.71, "b": 3.0, "c": 0.81}, "principal_conductivities_W_per_m_K": [0.63, 0.94, 3.0], "isotopically_pure_conductivity_W_per_m_K": 1.5, "conductivity_in_100_nm_grains_W_per_m_K": 1.4, "conductivity_by_axis_within_one_100_nm_grain_W_per_m_K": {"a": 0.62, "b": 2.7, "c": 0.72}, "frequency_below_which_heat_is_carried_in_100_nm_grains_cm-1": {"50%": 88, "90%": 453}, "percent_of_heat_by_the_lowest_three_branches_in_100_nm_grains": 51, "lattice_thermal_diffusivity_mm2_per_s": 0.8, "isochoric_heat_capacity_MJ_per_m3_K": 1.88, "heat_carriers": {"median_free_path_nm": 2.6, "median_speed_km_per_s": 2.7, "median_lifetime_ps": 0.98, "percent_of_heat_capacity_that_carries_half_the_heat": 3.4}, "heat_carriers_along_the_best_direction": {"median_speed_km_per_s": 2.7, "median_lifetime_ps": 0.88, "percent_of_heat_capacity_that_carries_half_the_heat": 3.2}, "heat_carriers_along_the_worst_direction": {"median_speed_km_per_s": 1.6, "median_lifetime_ps": 1.8, "percent_of_heat_capacity_that_carries_half_the_heat": 0.61}, "frequency_below_which_heat_is_carried_cm-1": {"50%": 82, "90%": 441}, "percent_of_heat_by_frequency_cm-1": {"0 to 50": 31, "50 to 100": 29, "100 to 150": 18, "150 to 200": 6, "200 to 250": 5, "250 to 300": 1, "300 to 350": 0, "350 to 400": 0, "400 to 450": 2, "450 to 500": 9}, "percent_of_heat_by_branch": {"1": 19, "2": 18, "3": 18, "4": 9, "5": 4, "6": 6, "7 to 18": 26}, "modes_that_carry_the_most_heat": [{"branch": 3, "at": "q = (0, 1/19, 1/11)", "equivalent_wavevectors": 4, "frequency_cm-1": 44, "speed_km_per_s": 7.4, "lifetime_ps": 6.2, "percent_of_heat": 2.7}, {"branch": 3, "at": "q = (0, 1/19, 0)", "equivalent_wavevectors": 2, "frequency_cm-1": 42, "speed_km_per_s": 7.8, "lifetime_ps": 9.4, "percent_of_heat": 2.7}, {"branch": 1, "at": "q = (0, 0, 1/11)", "equivalent_wavevectors": 2, "frequency_cm-1": 10, "speed_km_per_s": 2.1, "lifetime_ps": 88, "percent_of_heat": 1.8}, {"branch": 1, "at": "q = (1/5, 0, 0)", "equivalent_wavevectors": 2, "frequency_cm-1": 14, "speed_km_per_s": 2.8, "lifetime_ps": 45, "percent_of_heat": 1.7}, {"branch": 3, "at": "q = (1/5, 1/19, 0)", "equivalent_wavevectors": 4, "frequency_cm-1": 48, "speed_km_per_s": 6.9, "lifetime_ps": 2.9, "percent_of_heat": 1.1}, {"branch": 1, "at": "q = (1/5, 1/19, 0)", "equivalent_wavevectors": 4, "frequency_cm-1": 18, "speed_km_per_s": 2.5, "lifetime_ps": 21, "percent_of_heat": 1.0}, {"branch": 1, "at": "q = (0, 1/19, 0)", "equivalent_wavevectors": 2, "frequency_cm-1": 12, "speed_km_per_s": 2.4, "lifetime_ps": 35, "percent_of_heat": 1.0}, {"branch": 4, "at": "q = (0, 2/19, 1/11)", "equivalent_wavevectors": 4, "frequency_cm-1": 81, "speed_km_per_s": 6.3, "lifetime_ps": 3.6, "percent_of_heat": 0.9}], "heat_capacity_weighted_anharmonic_linewidth_percent_of_frequency": 7.5, "that_linewidth_without_four_phonon_scattering_percent": 4.3, "cubic_forces_at_classical_thermal_displacements_percent_of_harmonic": 25, "four_phonon_percent_of_heat_carrying_phonons_scattering": 37, "tunnelling_percent_of_conductivity": 17}, "structure": {"cell": {"a": 12.906, "b": 3.334, "c": 6.016, "beta": 99.01}, "sites": [["Na", "4i", 0.1658, 0, 0.2309], ["P", "4i", 0.135, 0, 0.734], ["P", "4i", 0.4781, 0, 0.3132]], "relaxed_in": "r²SCAN", "starting_structure": "a calculated one from the Open Quantum Materials Database"}, "ground_state": {"method": "r²SCAN", "program": "dft", "energy_above_hull_meV_per_atom": 15, "magnetic_order": "none"}, "notes_on_the_results": {"notes": ["The direction of the lowest principal value lies 31° from a.", "The conductivity would be 124% higher without four-phonon scattering, and 2% lower in the relaxation-time approximation. The rise without four-phonon scattering is more than those collisions' share suggests, partly since it rests on modes with little other scattering, which are sampled coarsely.", "Our own correction for the longest sound waves, which phono3py's mesh samples poorly, gives 7% of the conductivity.", "The grains' walls are taken to scatter every phonon. The conductivity in grains includes 0.25 W/(m K) of tunnelling, which was calculated again with the walls' scattering added to the modes' widths. The values by axis within one grain include tunnelling.", "Tunnelling isn't calculated again for the mean values without four-phonon scattering and with one isotope of each element, but is held at 0.25 W/(m K).", "By the fitted force constants, the lowest optical mode at Γ is 67 cm⁻¹, with 67% of its kinetic energy on P (54% on P1 and 12% on P2) and 33% on Na; and the lowest mode of the waves that double the cell, at q = (0, 0, 1/2), is 34 cm⁻¹, moving the atoms mostly along b, with 64% of its kinetic energy on P (32% on P2 and 32% on P1) and 36% on Na. Under 40 cm⁻¹ the fit can be off by tens of cm⁻¹, and can hide a weak instability. A mode can be low because its atoms are heavy, so these shares needn't show which atom is held most loosely.", "At 600 K its phonons are strongly damped. Heat then also shifts their frequencies, which is left out, and can change the value by a third or more.", "A separate calculation of its harmonic spectrum, by frozen waves, found no imaginary mode at its own wavevectors.", "The remaining notes are on the crystal's structure and ground state.", "At its size, the gap in r²SCAN is typically 20 to 40% too narrow, by our tests, and can be under half the real one."]}, "run_times": {"this_property": ["Drawing of randomly displaced supercells: 2 s on 4 vCPUs (AMD EPYC).", "r²SCAN single point, 235 runs: from 3 s (18 atoms, 15 k-points) to 25 s (30 atoms, 12 k-points) on 4 vCPUs, summing to 36 min.", "r²SCAN single point, 11 runs: from 3 s (18 atoms, 48 k-points) to 11 s (30 atoms, 3×3×3 k-mesh) on 16 vCPUs, summing to 59 s.", "r²SCAN single point, 2 runs (18 atoms): 2 s (18 k-points) and 2 s (20 k-points) on one H100 GPU.", "r²SCAN DFPT permittivity and Born charges with their ground state (6 atoms, 128 k-points, 432-point k-mesh for the density and further k-points of its own for the field's response): 38 s on 16 vCPUs (Intel Xeon).", "phono3py and FourPhonon, phonon Boltzmann transport with three-phonon scattering and randomly sampled four-phonon processes, after a fit of force constants to given forces (6 atoms, 2,090 three-phonon q-points): 5.4 min on 16 vCPUs (Intel Xeon).", "Together these used 4.3 vCPU-hours and 5 s of an H100."]}}